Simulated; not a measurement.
{"formula": "RbLiSnO2", "space_group": "C2/m", "property": "effective masses", "method": {"name": "r²SCAN+rVV10 without spin–orbit coupling or phonons, as the bare bands' conductivity masses, averaged over each edge's carriers at 300 K", "program": "The DFT code and BoltzTraP2 26.3.1", "known_error": "In our tests against HSE06 with spin–orbit coupling, r²SCAN's mean masses were 8% off for the electrons of 12 semiconductors and 13% off for the holes of nine, which were mostly too light."}, "notes": ["The layers lie in the ab plane.", "A carrier's mass is the harmonic mean over directions.", "The distance to the next band is the least at one k-point, among the states within 0.1 eV of the edge.", "Coordinates of k are in the reciprocal axes of the conventional cell.", "The remaining notes are on the crystal's structure and ground state.", "The gap in r²SCAN+rVV10 is typically 20 to 30% too narrow, by our tests."], "structure": {"cell": {"a": 14.32, "b": 3.36, "c": 9.834, "beta": 129.39}, "sites": [["Rb", "4i", 0.0014, 0, 0.1925], ["Li", "4i", 0.2549, 0, 0.9232], ["Sn", "4i", 0.2993, 0, 0.3407], ["O", "4i", 0.32, 0, 0.7974], ["O", "4i", 0.3276, 0, 0.1638]], "relaxed_in": "r²SCAN+rVV10", "starting_structure": "a calculated one, made by putting other elements into a structure from the Materials Project or the Crystallography Open Database and relaxing it with the learned potential PET-OMat"}, "values": {"electron_mass_mₑ": 0.95, "electron_masses_by_direction_mₑ": {"at 4° from a": 0.65, "along b": 0.81, "at 4° from the normal to the ab plane": 2.6}, "electron_mass_within_layers_mₑ": 0.72, "electron_density_of_states_mass_mₑ": 1.0, "effective_density_of_conduction_states_at_300_K_per_cm3": 2.6e+19, "conduction_bottom_at": "Γ", "distance_to_the_next_conduction_band_eV": 1.01, "hole_mass_mₑ": 2.3, "hole_masses_by_direction_mₑ": {"along b": 1.7, "at 11° from c": 2.1, "at 11° from the normal to the bc plane": 3.7}, "hole_mass_within_layers_mₑ": 2.2, "hole_density_of_states_mass_mₑ": 3.3, "effective_density_of_valence_states_at_300_K_per_cm3": 1.5e+20, "valence_top_at": "near k = (0, 0.37, 0)", "distance_to_the_next_valence_band_eV": 0.12}, "ground_state": {"method": "r²SCAN+rVV10", "program": "dft", "energy_above_hull_meV_per_atom": 53, "magnetic_order": "none"}, "run_times": {"this_property": ["r²SCAN+rVV10 single point with band energies, 5 runs (10 atoms, 54 k-points): from 3 s (bands at 85 k-points) to 11 s (bands at 320 k-points) on 16 vCPUs, summing to 36 s.", "r²SCAN+rVV10 single point with band energies (10 atoms, 54 k-points, bands at 1 k-point): 4 s on 4 vCPUs (AMD EPYC).", "BoltzTraP2, band interpolation and Boltzmann transport (10 atoms, 3 bands, 590 irreducible k-points): 6 s on 4 vCPUs (Intel Xeon).", "Together these used 10 vCPU-minutes."]}}